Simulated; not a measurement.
{"formula": "K2PbCl4F2", "space_group": "C2/m", "property": "effective masses", "method": {"name": "r²SCAN+rVV10 without spin–orbit coupling or phonons, as the bare bands' conductivity masses, averaged over each edge's carriers at 300 K", "program": "The DFT code and BoltzTraP2 26.3.1", "known_error": "In our tests against HSE06 with spin–orbit coupling, r²SCAN's mean masses were 8% off for the electrons of 12 semiconductors and 13% off for the holes of nine, which were mostly too light."}, "notes": ["A carrier's mass is the harmonic mean over directions.", "The distance to the next band is the least at one k-point, among the states within 0.1 eV of the edge.", "Spin–orbit coupling on its heavy atoms can change the masses markedly.", "The remaining notes are on the crystal's structure and ground state.", "The gap of a halide in r²SCAN+rVV10 is typically 25 to 35% too narrow, by our tests."], "caution": "The crystal's structure or ground state is in some doubt; see the notes after the results.", "values": {"electron_mass_mₑ": 0.73, "electron_masses_by_direction_mₑ": {"along b": 0.52, "at 4° from c": 0.7, "at 4° from the normal to the bc plane": 1.3}, "electron_density_of_states_mass_mₑ": 0.75, "effective_density_of_conduction_states_at_300_K_per_cm3": 1.6e+19, "conduction_bottom_at": "Γ", "distance_to_the_next_conduction_band_eV": 4.54, "hole_mass_mₑ": 1.6, "hole_masses_by_direction_mₑ": {"along b": 0.67, "at 4° from c": 2.7, "at 4° from the normal to the bc plane": 17}, "hole_density_of_states_mass_mₑ": 2.7, "effective_density_of_valence_states_at_300_K_per_cm3": 1.1e+20, "valence_top_at": "Γ", "distance_to_the_next_valence_band_eV": 0.21}, "structure": {"cell": {"a": 11.234, "b": 6.991, "c": 6.972, "beta": 127.19}, "sites": [["K", "4i", 0.2526, 0, 0.7029], ["Pb", "2a", 0, 0, 0], ["Cl", "8j", 0.0399, 0.2539, 0.7888], ["F", "4i", 0.2258, 0, 0.3011]], "relaxed_in": "r²SCAN+rVV10", "starting_structure": "a calculated one from the Alexandria database"}, "ground_state": {"method": "r²SCAN+rVV10", "program": "dft", "energy_above_hull_meV_per_atom": 25, "magnetic_order": "none"}, "notes_on_the_results": {"notes": ["The remaining notes are on the crystal's structure and ground state.", "The crystal's relaxation moved far from the starting structure."]}, "run_times": {"this_property": ["r²SCAN+rVV10 single point with band energies, 5 runs (9 atoms, 48 k-points): from 12 s (bands at 256 k-points) to 16 s (bands at 320 k-points) on 16 vCPUs (Intel Xeon), summing to 67 s.", "BoltzTraP2, band interpolation and Boltzmann transport (9 atoms, 4 bands, 583 irreducible k-points): 9 s on 4 vCPUs (Intel Xeon).", "Together these used 18 vCPU-minutes."]}}